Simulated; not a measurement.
{"formula": "La3Ag2Ga3", "space_group": "Cmcm", "property": "plasma frequency and Fermi velocity", "method": {"name": "r²SCAN", "program": "The DFT code and BoltzTraP2 26.3.1", "known_error": "In our tests on 28 metals, its plasma frequencies missed the measured ones by 13% in the median and were mostly too high, most of all in the magnets Fe and FeSn, at 1.7 and 2.6 times the measured."}, "notes": ["BoltzTraP2 interpolated the bands from 1725 irreducible k-points. The sums over the Fermi surface are at 300 K, without spin–orbit coupling. The plasma frequency is Drude's, unscreened. All electrons are taken to have one mean free path λ, which isn't calculated. Correlations that make electrons heavier are left out."], "values": {"plasma_frequency_eV": 2.52, "rms_fermi_velocity_1e5_m_per_s": 2.96, "resistivity_times_mean_free_path_1e-16_ohm_m2": 25.2, "lowest_plasma_frequency_eV": 2.05, "highest_plasma_frequency_eV": 3.07, "resistivity_times_mean_free_path_along_best_axis_1e-16_ohm_m2": 19.2, "resistivity_times_mean_free_path_along_worst_axis_1e-16_ohm_m2": 32.1}, "structure": {"cell": {"a": 4.685, "b": 10.855, "c": 15.665}, "sites": [["La", "4c", 0, 0.1175, 0.25], ["La", "8f", 0, 0.388, 0.1062], ["Ag", "8f", 0, 0.3113, 0.5998], ["Ga", "4c", 0, 0.8268, 0.25], ["Ga", "8f", 0, 0.1007, 0.0403]], "relaxed_in": "r²SCAN", "starting_structure": "a calculated one from the Alexandria database"}, "ground_state": {"method": "r²SCAN", "program": "dft", "energy_above_hull_meV_per_atom": 37, "magnetic_order": "none"}, "notes_on_the_results": {"notes": ["The plasma frequency is 3.07 eV along a, 2.33 along b and 2.05 along c, with a root mean square of 2.52. On their own k-mesh, these sums have 0.69 states per eV and atom at the Fermi level.", "The resistivity times λ is 19.2 × 10⁻¹⁶ Ω m² along a, 27.7 along b and 32.1 along c, with a harmonic mean of 25.2."]}, "run_times": {"this_property": ["r²SCAN single point with band energies, 10 runs (16 atoms, 120 k-points): from 14 s (bands at 50 k-points) to 3.2 min (bands at 320 k-points) on 16 vCPUs, summing to 11 min.", "BoltzTraP2, band interpolation and Boltzmann transport, 5 runs (16 atoms): from 2 s (9 bands, 50 irreducible k-points) to 19 s (10 bands, 1,725 irreducible k-points) on 4 vCPUs (Intel Xeon), summing to 30 s.", "Together these used 2.9 vCPU-hours."]}}